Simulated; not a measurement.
{"formula": "TiNi5Al4", "space_group": "P4/mmm", "property": "electric field gradients and quadrupole couplings", "method": {"name": "r²SCAN", "program": "our DFT code", "known_error": "In our tests on 74 crystals, none a known magnet or with a U, 83 quadrupole couplings lay typically 10% from the measured ones, but small ones can be far off, and in four salts with nearly degenerate d orbitals Fe's Mössbauer splittings were mostly 1.6 to 3 times too large."}, "notes": ["The gradients are for atoms at rest. Vzz is the tensor's principal value of largest size. A coupling is the size of eQVzz/h, for the isotope's tabulated quadrupole moment Q (Stone, IAEA, INDC(NDS)-0833, 2021). A site's number counts its element's sites in the structure's order.", "The gradients are those of the magnetic state, whose order, uneven filling of the orbitals or slight distortion can give a site a gradient or an asymmetry that the structure's symmetry forbids. Where it makes a site's atoms differ, the largest is given. An NQR line leaves out the hyperfine field of that order, which would split it.", "The remaining notes are on the crystal's structure and ground state.", "r²SCAN can give a metal moments that are too large, or that the real one lacks, and can choose the wrong order."], "caution": "Some of these results are doubtful; see the notes after them.", "values": {"sites": {"Ti": {"Vzz_1e21_V_per_m2": 0.25, "asymmetry": 0.0, "isotope": "49Ti", "quadrupole_coupling_size_MHz": 1.49, "highest_NQR_line_MHz": 0.319}, "Ni1": {"Vzz_1e21_V_per_m2": null}, "Ni2": {"Vzz_1e21_V_per_m2": -1.12, "asymmetry": 0.0, "isotope": "61Ni", "quadrupole_coupling_size_MHz": 4.41, "highest_NQR_line_MHz": 2.2}, "Ni3": {"Vzz_1e21_V_per_m2": null}, "Al1": {"Vzz_1e21_V_per_m2": -0.04, "asymmetry": 0.0, "Vzz_axis": "along c", "isotope": "27Al", "quadrupole_coupling_size_MHz": 0.146, "highest_NQR_line_MHz": 0.044}, "Al2": {"Vzz_1e21_V_per_m2": 0.03}}}, "structure": {"cell": {"a": 2.843, "c": 14.919}, "sites": [["Ti", "1a", 0, 0, 0], ["Ni", "1d", 0.5, 0.5, 0.5], ["Ni", "2h", 0.5, 0.5, 0.1136], ["Ni", "2h", 0.5, 0.5, 0.3069], ["Al", "2g", 0, 0, 0.2088], ["Al", "2g", 0, 0, 0.4034]], "relaxed_in": "r²SCAN", "starting_structure": "a calculated one from the Alexandria database"}, "ground_state": {"method": "r²SCAN", "program": "our DFT code", "energy_above_hull_meV_per_atom": 45, "magnetic_order": "antiferromagnetic", "kind_of_order_is_decided_in_this_method": false}, "notes_on_the_results": {"notes": ["In 10²¹ V/m², Vzz comes out as +0.2 (asymmetry 0.00) at Ni1 and −0.11 (asymmetry 0.00) at Ni3. That isn't given as a value, since it changes much with the k-points.", "At Al1, a coarser mesh of k-points changes the gradient by 41%.", "At Al2, a coarser mesh of k-points changes the gradient by 87%.", "By Löwdin's projections, Al1's p orbital along the axis of Vzz holds 0.90 electrons, and the two across it 0.83 each on average; Al2's p orbital along the axis of Vzz holds 0.83 electrons, and the two across it 0.82 each on average. These counts move charge from anions to cations, so they compare only between sites with like neighbours, and to about 0.03 electron. In our tests an imbalance of under 0.2 electron followed the gradient poorly.", "The gradient at Ni2 is less sure than the known error says. In our repeats of gradients over 0.3 × 10²¹ V/m² that passed our other checks, our DFT code's and VASP's sizes differed by over a quarter at 17 of 48 sites of Ni and 12 of 44 of Ir, against 4% of all others.", "At Ti and Ni2, a coarser mesh of k-points may change the gradient by up to a quarter, or by 0.04 × 10²¹ V/m² where it is small.", "At Al2 the asymmetry comes out as 0.00, with Vzz along c, and 27Al's coupling and highest NQR line as 0.091 and 0.027 MHz. Only Vzz is given as a value, and it shows only that the gradient is near zero, since in a metal so small a one may be mostly the k-mesh's noise.", "The remaining notes are on the crystal's structure and ground state.", "The magnetic order is undecided, since the lowest states are too close to rank with confidence."]}, "run_times": {"this_property": ["Our DFT code, r²SCAN single point with electric field gradients, 2 runs (20 atoms, spin-polarised): 59 s (392 k-points) and 2.4 min (968 k-points) on 16 vCPUs (AMD EPYC).", "Our DFT code, r²SCAN single point (20 atoms, 392 k-points, spin-polarised): 80 s on 16 vCPUs (AMD EPYC).", "Together these used 75 vCPU-minutes."]}}